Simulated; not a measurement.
{"formula": "Ba2HfOS3", "space_group": "Immm", "property": "dielectric response", "method": {"name": "r²SCAN perturbation theory, at 0 K", "program": "dft", "known_error": "In our tests against measurements, in r²SCAN, electronic permittivities over 5, in transition metals' compounds, were typically 16% too high (12 crystals)."}, "notes": ["The indices and the reflectance, at normal incidence, hold well below the gap and above the vibrations, and the polarisability is by Clausius and Mossotti's relation. A single permittivity is a mean over directions, and the single index and the reflectance follow from the mean electronic permittivity. The principal indices are listed lowest first, and the birefringence is their spread.", "Tensors have x along a and y in the plane of a and b, and a Born tensor is that of the atom at its site's listed position, with a row for each direction of the field. An element's sites are numbered in the structure's order.", "The listed frequencies are harmonic, at Γ and transverse, with each degenerate set given once. Stability away from Γ wasn't calculated.", "The values leave out spin–orbit coupling.", "The remaining notes are on the crystal's structure and ground state.", "The gap in r²SCAN is typically 20 to 30% too narrow, by our tests."], "caution": "Some of these results are doubtful; see the notes after them.", "structure": {"cell": {"a": 4.142, "b": 5.037, "c": 16.272}, "sites": [["Ba", "4i", 0, 0, 0.3543], ["Hf", "2a", 0, 0, 0], ["O", "2b", 0, 0.5, 0.5], ["S", "2d", 0.5, 0, 0.5], ["S", "4i", 0, 0, 0.16]], "relaxed_in": "r²SCAN", "starting_structure": "a calculated one from the Alexandria database"}, "values": {"static_permittivity": null, "electronic_permittivity": 5.39, "ionic_permittivity": null, "refractive_index": 2.32, "principal_refractive_indices": [2.237, 2.329, 2.395], "birefringence": 0.158, "reflectance_below_the_gap": 0.158, "electronic_polarisability_Å3_per_formula_unit": 24.1, "static_permittivity_tensor": null, "electronic_permittivity_tensor": [[5.0, 0, 0], [0, 5.74, 0], [0, 0, 5.42]], "born_charges_e": [{"site": "Ba", "mean": 2.67, "tensor": [[2.53, 0, 0], [0, 2.73, 0], [0, 0, 2.76]]}, {"site": "Hf", "mean": 5.92, "tensor": [[6.63, 0, 0], [0, 6.23, 0], [0, 0, 4.89]]}, {"site": "O", "mean": -3.31, "tensor": [[-6.32, 0, 0], [0, -1.98, 0], [0, 0, -1.63]]}, {"site": "S1", "mean": -2.67, "tensor": [[-1.61, 0, 0], [0, -4.47, 0], [0, 0, -1.93]]}, {"site": "S2", "mean": -2.64, "tensor": [[-1.88, 0, 0], [0, -2.61, 0], [0, 0, -3.43]]}], "infrared_active_frequencies_cm-1": [16, 59, 87, 140, 155, 165, 177, 193, 216, 294, 356, 358], "permittivity_that_each_adds": null, "other_optical_frequencies_cm-1": [64, 79, 115, 162, 180, 297], "highest_polar_longitudinal_frequency_cm-1": 524}, "ground_state": {"method": "r²SCAN", "program": "dft", "energy_above_hull_meV_per_atom": 53, "magnetic_order": "none"}, "notes_on_the_results": {"notes": ["The static permittivity is too unsure to count as a result. A polar vibration, at 16 cm⁻¹, is too near zero to tell whether the crystal would distort, since for such a vibration a real frequency under 20 cm⁻¹ can't be told from an imaginary one. As calculated, the static permittivity would be 45.6 along a, 150 along b and 17.7 along c, with a mean of 70.9. The polar vibrations' mean frequency, weighted by what each adds and taken over inverse squares, is only roughly 20 cm⁻¹.", "The lowest optical vibration's kinetic energy is 36% Ba, 29% Hf and 26% O, and the highest one's 83% S and 15% O.", "The structure's symmetry forbids piezoelectricity."]}, "run_times": {"this_property": ["r²SCAN DFPT Γ-point phonons, permittivity and Born charges with their ground state (7 atoms, 100 k-points, further k-points of its own for the field's response): 32 s on 16 vCPUs (Intel Xeon).", "r²SCAN DFPT Γ-point phonons with their ground state (7 atoms, 392 k-points): 41 s on 16 vCPUs (Intel Xeon).", "Together these used 19 vCPU-minutes."]}}